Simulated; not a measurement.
{"formula": "TiSn2O4", "space_group": "P4_2/mbc", "property": "lattice thermal conductivity", "of": {"temperature_K": 600}, "method": {"name": "the phonons' Boltzmann equation with three-phonon, four-phonon and isotope scattering, and wave-like tunnelling between branches, on forces from r²SCAN", "program": "The DFT code, phono3py 4.13 and FourPhonon 1.3, with our own scripts for the force constants", "known_error": "In our tests near 300 K, some in PBEsol, crystals that were too anharmonic for this method or had imaginary modes came out at 0.3 to 4 times the measured value."}, "notes": ["The crystal is taken as perfectly ordered, and any mixing of its elements on one kind of site, as in a solid solution, would usually lower the conductivity, and greatly if their masses differ widely.", "Wavevectors q are in the reciprocal axes of the conventional cell.", "The values leave out spin–orbit coupling.", "The remaining notes are on the crystal's structure and ground state.", "The gap in r²SCAN is typically 20 to 30% too narrow, by our tests."], "caution": "Some of these results are doubtful; see the notes after them.", "values": {"conductivity_W_per_m_K": null}, "structure": {"cell": {"a": 8.535, "c": 5.922}, "sites": [["Ti", "4d", 0, 0.5, 0.25], ["Sn", "8h", 0.148, 0.1633, 0], ["O", "8g", 0.3366, 0.8366, 0.25], ["O", "8h", 0.0979, 0.6191, 0]], "relaxed_in": "r²SCAN", "starting_structure": "a calculated one from the Materials Project"}, "ground_state": {"method": "r²SCAN", "program": "dft", "energy_above_hull_meV_per_atom": 23, "magnetic_order": "none"}, "notes_on_the_results": {"notes": ["The conductivity isn't settled, since at 600 K the calculated widths of its phonons are on average 13.8% of their frequencies, and we trust this perturbation theory only up to 8%. The fitted force constants give no imaginary phonon.", "The solution itself came to 1.90 W/(m K), as a mean over directions. That and the figures below may be far off, and count as no values. In our tests, crystals that were too anharmonic mostly came out at 0.4 to 0.9 times their measured conductivities, but CuI at 4 times. The force constants were fitted to the forces in 50 randomly displaced supercells, with Born charges found by perturbation theory with r²SCAN.", "By direction, the solution came to 1.29 W/(m K) in the plane of a and b, and 3.12 along c.", "The heat capacity is 2.54 MJ/(m³ K). In displacements as large as classical thermal motion's, the cubic forces are 24% of the harmonic ones. The strongest bonds set that figure, which says little of a loosely held atom. Over all the modes, most of which carry little heat, the phonons' widths are on average 13.8% of their frequencies. Four-phonon collisions make 21% of the scattering of those that carry the heat.", "Half of the heat is carried by phonons below 41 cm⁻¹, and nine tenths below 288, in a spectrum that reaches 651. Half is carried by free paths of over 9.7 nm, in modes that hold 1.1% of the heat capacity. Half is carried by phonons that are faster than 2.4 km/s, and half by those that live longer than 4.0 ps. These medians follow whichever modes still carry the heat, so more scattering can raise them. Those figures are of the mean over directions. In the worst one, half of the heat is carried by modes that hold 0.20% of the heat capacity, and the carriers' velocities have a median component that way of 2.0 km/s, and their lifetimes a median of 5.7 ps. In the best, those are 2.0%, 2.2 km/s and 1.6 ps.", "By frequency, in steps of 50 cm⁻¹ from zero, the shares of the heat are 58, 12, 3, 8, 5, 7 and 2%, with 5% above 350. By branch, counted from the lowest at each wavevector, the first 6 carry 26, 19, 12, 1, 5 and 2%, and the other 78 together 35%.", "These are the 8 modes with the largest shares of the heat on this mesh of 225 wavevectors, each with its number of equivalent wavevectors, its frequency, speed and lifetime, and their joint share: branch 3 at q = (1/5, 0, 0), ×4, 30 cm⁻¹, 3.6 km/s, 12 ps, 5.0%; branch 2 at q = (1/5, 0, 1/9), ×8, 26 cm⁻¹, 2.4 km/s, 18 ps, 4.8%; branch 1 at q = (2/5, 1/5, 1/9), ×16, 29 cm⁻¹, 3.1 km/s, 5.8 ps, 3.9%; branch 1 at q = (2/5, 1/5, 0), ×8, 27 cm⁻¹, 4.1 km/s, 5.4 ps, 3.3%; branch 1 at q = (1/5, 1/5, 1/9), ×8, 15 cm⁻¹, 2.2 km/s, 16 ps, 3.2%; branch 3 at q = (1/5, 0, 1/9), ×8, 41 cm⁻¹, 3.7 km/s, 4.1 ps, 2.8%; branch 2 at q = (1/5, 1/5, 1/9), ×8, 36 cm⁻¹, 2.9 km/s, 7.2 ps, 2.6%; branch 2 at q = (1/5, 0, 0), ×4, 23 cm⁻¹, 2.8 km/s, 9.6 ps, 2.2%. The modes nearest Γ also stand for the longer waves that the mesh misses, so their shares, and those of the lowest frequencies, depend on the mesh. The four-phonon rates are sampled at random, so the lifetime and share of a mode that is scattered mostly that way can be far off.", "It would be 22% higher without four-phonon scattering, 1% higher with one isotope of each element, and 2% lower by relaxation times, which treat every collision as resisting the flow. Tunnelling between modes gives 37% of it, or 0.71 W/(m K), which is left out of the shares of the heat above. Tunnelling isn't calculated again for any figure in grains, with one isotope or without four-phonon scattering. Our own correction for the longest sound waves, which phono3py's mesh samples poorly, gives 7% of the conductivity. In grains of 100 nm, whose walls scatter every phonon, it is 1.73 W/(m K), or 91% as much.", "At 600 K its phonons are strongly damped. Heat then also shifts their frequencies, which is left out, and can change the value by a third or more.", "In its harmonic spectrum, by frozen waves, a mode at Γ or on the zone's boundary is too soft, beside the calculation's noise, to be sure of its frequency or that it's real."]}, "run_times": {"this_property": ["Drawing of randomly displaced supercells: 3 s on 4 vCPUs (AMD EPYC).", "r²SCAN single point, 30 runs: from 16 s (84 atoms, 6 k-points) to 71 s (112 atoms, 4 k-points) on 16 vCPUs, summing to 16 min.", "r²SCAN single point, 9 runs: from 3 s (140 atoms, 4 k-points) to 6 s (140 atoms, 9 k-points) on one H100 GPU, summing to 33 s.", "r²SCAN single point, 15 runs: from 39 s (112 atoms, 3 k-points) to 1.9 min (84 atoms, 2×2×2 k-mesh) on 4 vCPUs, summing to 20 min.", "r²SCAN DFPT permittivity and Born charges with their ground state (28 atoms, 54 k-points, 54-point k-mesh for the density and further k-points of its own for the field's response): 76 s on 16 vCPUs (AMD EPYC).", "phono3py and FourPhonon, phonon Boltzmann transport with three-phonon scattering and randomly sampled four-phonon processes, after a fit of force constants to given forces (28 atoms, 225 three-phonon q-points): 4.7 min on 16 vCPUs (AMD EPYC).", "Together these used 7.2 vCPU-hours and 33 s of an H100."]}}